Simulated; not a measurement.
{"formula": "Zr6O11", "space_group": "Pmm2", "property": "lattice thermal conductivity", "of": {"temperature_K": 300}, "method": {"name": "the phonons' Boltzmann equation with three-phonon, four-phonon and isotope scattering, and wave-like tunnelling between branches, on forces from r²SCAN", "program": "The DFT code, phono3py 4.13 and FourPhonon 1.3, with our own scripts for the force constants", "known_error": "In our tests near 300 K, some in PBEsol, crystals that were too anharmonic for this method or had imaginary modes came out at 0.3 to 4 times the measured value."}, "notes": ["An element's sites are numbered in the order in which the structure lists them.", "Wavevectors q are in the reciprocal axes of the conventional cell."], "caution": "Some of these results are doubtful; see the notes after them.", "values": {"conductivity_W_per_m_K": null}, "structure": {"cell": {"a": 3.587, "b": 3.604, "c": 15.612}, "sites": [["Zr", "1a", 0, 0, 0], ["Zr", "1a", 0, 0, 0.3313], ["Zr", "1a", 0, 0, 0.6645], ["Zr", "1d", 0.5, 0.5, 0.1665], ["Zr", "1d", 0.5, 0.5, 0.4969], ["Zr", "1d", 0.5, 0.5, 0.8319], ["O", "1b", 0, 0.5, 0.0655], ["O", "1b", 0, 0.5, 0.2337], ["O", "1b", 0, 0.5, 0.3972], ["O", "1b", 0, 0.5, 0.5641], ["O", "1b", 0, 0.5, 0.7311], ["O", "1b", 0, 0.5, 0.8984], ["O", "1c", 0.5, 0, 0.1046], ["O", "1c", 0.5, 0, 0.4311], ["O", "1c", 0.5, 0, 0.5989], ["O", "1c", 0.5, 0, 0.7669], ["O", "1c", 0.5, 0, 0.9351]], "relaxed_in": "r²SCAN", "starting_structure": "a calculated one from the Alexandria database"}, "ground_state": {"method": "r²SCAN", "program": "dft", "energy_above_hull_meV_per_atom": 82, "magnetic_order": "none"}, "notes_on_the_results": {"notes": ["The conductivity isn't settled, since at 300 K the calculated widths of its phonons are on average 8.5% of their frequencies, and we trust this perturbation theory only up to 8%. The fitted force constants give no imaginary phonon.", "The solution itself came to 2.59 W/(m K), as a mean over directions. That and the figures below may be far off, and count as no values. In our tests, crystals that were too anharmonic mostly came out at 0.4 to 0.9 times their measured conductivities, but CuI at 4 times. The force constants were fitted to the forces in 82 randomly displaced supercells, with Born charges found by perturbation theory with r²SCAN.", "By direction, the solution came to 3.08 W/(m K) along a, 3.06 along b and 1.62 along c.", "The heat capacity is 2.69 MJ/(m³ K). In displacements as large as classical thermal motion's, the cubic forces are 13% of the harmonic ones. The strongest bonds set that figure, which says little of a loosely held atom. Over all the modes, most of which carry little heat, the phonons' widths are on average 8.5% of their frequencies. Four-phonon collisions make 11% of the scattering of those that carry the heat.", "Half of the heat is carried by phonons below 164 cm⁻¹, and nine tenths below 446, in a spectrum that reaches 719. Half is carried by free paths of over 1.3 nm, in modes that hold 11% of the heat capacity. Half is carried by phonons that are faster than 3.1 km/s, and half by those that live longer than 0.36 ps. These medians follow whichever modes still carry the heat, so more scattering can raise them.", "By frequency, in steps of 100 cm⁻¹ from zero, the shares of the heat are 29, 31, 16, 12, 5 and 5%, with 2% above 600. By branch, counted from the lowest at each wavevector, the first 6 carry 4, 5, 9, 5, 4 and 6%, and the other 45 together 66%.", "These are the 8 modes with the largest shares of the heat on this mesh of 363 wavevectors, each with its number of equivalent wavevectors, its frequency, speed and lifetime, and their joint share: branch 3 at q = (0, 1/11, 1/3), ×4, 49 cm⁻¹, 5.2 km/s, 3.5 ps, 2.2%; branch 3 at q = (1/11, 0, 1/3), ×4, 47 cm⁻¹, 4.2 km/s, 3.7 ps, 1.6%; branch 6 at q = (0, 1/11, 0), ×2, 65 cm⁻¹, 6.4 km/s, 1.7 ps, 1.0%; branch 6 at q = (1/11, 0, 0), ×2, 65 cm⁻¹, 6.2 km/s, 1.6 ps, 0.9%; branch 7 at q = (0, 0, 1/3), ×2, 51 cm⁻¹, 7.1 km/s, 1.5 ps, 0.9%; branch 7 at q = (0, 1/11, 1/3), ×4, 69 cm⁻¹, 6.2 km/s, 0.79 ps, 0.7%; branch 3 at q = (1/11, 0, 0), ×2, 40 cm⁻¹, 3.8 km/s, 3.2 ps, 0.7%; branch 2 at q = (0, 2/11, 1/3), ×4, 64 cm⁻¹, 5.2 km/s, 1.4 ps, 0.7%. The modes nearest Γ also stand for the longer waves that the mesh misses, so their shares, and those of the lowest frequencies, depend on the mesh.", "It would be 11% higher without four-phonon scattering, the same with one isotope of each element, and 7% lower by relaxation times, which treat every collision as resisting the flow. Tunnelling between modes gives 34% of it, or 0.88 W/(m K), which is left out of the shares of the heat above. Our own correction for the longest sound waves, which phono3py's mesh samples poorly, gives 3% of the conductivity. In grains of 100 nm, whose walls scatter every phonon, it is 2.54 W/(m K), or 98% as much. That includes 0.88 W/(m K) of tunnelling, which was calculated again with the walls' scattering added to the modes' widths. Of the heat in those grains, tunnelling aside, half is carried below 167 cm⁻¹ and nine tenths below 451, and the lowest three branches carry 18%. With tunnelling, the conductivity within such a grain is 3.03 W/(m K) along a, 3.01 along b and 1.58 along c. Tunnelling isn't calculated again for the mean values without four-phonon scattering and with one isotope of each element, but is held at 0.88 W/(m K).", "By the fitted force constants, the lowest optical mode at Γ is 25 cm⁻¹, moving the atoms mostly along b, with 81% of its kinetic energy on Zr (29% on Zr2 and 23% on Zr4) and 19% on O; and the lowest mode of the waves that double the cell, at q = (0, 0, 1/2), is 7 cm⁻¹, moving the atoms mostly along b, with 76% of its kinetic energy on Zr (16% on Zr2 and 14% on Zr6) and 24% on O. Under 40 cm⁻¹ the fit can be off by tens of cm⁻¹, and can hide a weak instability. A mode can be low because its atoms are heavy, so these shares needn't show which atom is held most loosely.", "At 300 K its phonons are strongly damped. Heat then also shifts their frequencies, which is left out, and can change the value by a third or more.", "In its harmonic spectrum, by frozen waves, a mode at Γ or on the zone's boundary is too soft, beside the calculation's noise, to be sure of its frequency or that it's real.", "The remaining notes are on the crystal's structure and ground state.", "Learned potentials relaxed some other structures of this formula and put them higher, and DFT didn't calculate them, so one may still be lower.", "At its size, the gap in r²SCAN is typically 20 to 40% too narrow, by our tests, and can be under half the real one."]}, "run_times": {"this_property": ["Drawing of randomly displaced supercells: 1 s on 4 vCPUs (AMD EPYC).", "r²SCAN single point, 80 runs: from 9 s (51 atoms, 10 k-points) to 53 s (85 atoms, 28 k-points) on 16 vCPUs (AMD EPYC), summing to 20 min.", "r²SCAN single point, 6 runs (51 atoms, 8 k-points): 19 to 23 s each on 4 vCPUs (AMD EPYC), summing to 2.1 min.", "r²SCAN DFPT permittivity and Born charges with their ground state (17 atoms, 140 k-points, further k-points of its own for the field's response): 5 s on one H100 GPU.", "phono3py and FourPhonon, phonon Boltzmann transport with three-phonon scattering and randomly sampled four-phonon processes, after a fit of force constants to given forces (17 atoms, 363 three-phonon q-points): 4.4 min on 16 vCPUs (Intel Xeon).", "Together these used 6.7 vCPU-hours and 5 s of an H100."]}}